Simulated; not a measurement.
{"formula": "KAuI4", "space_group": "P2_1/c", "property": "effective masses", "method": {"name": "r²SCAN+rVV10 without spin–orbit coupling or phonons, as the bare bands' conductivity masses, averaged over each edge's carriers at 300 K", "program": "The DFT code and BoltzTraP2 26.3.1", "known_error": "We have no test on the edges of a gap that may lie between d levels, whose masses depend strongly on the functional."}, "notes": ["A carrier's mass is the harmonic mean over directions.", "The distance to the next band is the least at one k-point, among the states within 0.1 eV of the edge.", "Spin–orbit coupling on its heavy atoms can change the masses markedly.", "Coordinates of k are in the reciprocal axes of the conventional cell."], "caution": "Some of these results are doubtful; see the notes after them.", "structure": {"cell": {"a": 9.675, "b": 6.956, "c": 14.173, "beta": 104.1}, "sites": [["K", "4e", 0.1942, 0.0663, 0.6836], ["Au", "2a", 0, 0, 0], ["Au", "2b", 0.5, 0, 0], ["I", "4e", 0.0871, 0.5723, 0.6892], ["I", "4e", 0.1572, 0.7052, 0.9646], ["I", "4e", 0.3548, 0.2032, 0.4091], ["I", "4e", 0.505, 0.6547, 0.3299]], "relaxed_in": "r²SCAN+rVV10", "starting_structure": "a measured one from the Crystallography Open Database"}, "values": {"electron_mass_mₑ": 0.41, "electron_masses_by_direction_mₑ": {"along b": 0.3, "at 15° from [10−1]": 0.47, "at 7° from [101]": 0.54}, "electron_density_of_states_mass_mₑ": 0.39, "effective_density_of_conduction_states_at_300_K_per_cm3": 6.2e+18, "conduction_bottom_at": "Γ", "distance_to_the_next_conduction_band_eV": 0.46, "hole_mass_mₑ": 2.1, "hole_masses_by_direction_mₑ": {"at 3° from c": 1.3, "along b": 1.8, "at 3° from the normal to the bc plane": 10}, "hole_density_of_states_mass_mₑ": 2.6, "effective_density_of_valence_states_at_300_K_per_cm3": 1.1e+20, "valence_top_at": "zone-boundary point k = (0.5, 0, 0)", "distance_to_the_next_valence_band_eV": 0.11}, "ground_state": {"method": "r²SCAN+rVV10", "program": "dft", "energy_above_hull_meV_per_atom": 0, "magnetic_order": "none"}, "notes_on_the_results": {"notes": ["The gap of these bands, 0.43 eV, is well under HSE06's with spin–orbit coupling, 0.81, so a light band's mass is probably too light.", "The remaining notes are on the crystal's structure and ground state.", "The ground state's band edges weren't searched for again with spin–orbit coupling, so its gap with that may be too wide.", "In r²SCAN+rVV10, a gap as narrow as this crystal's is often half the real one, or less."]}, "run_times": {"this_property": ["r²SCAN+rVV10 single point with band energies, 6 runs (24 atoms, 32 k-points): from 26 s (bands at 21 k-points) to 2.5 min (bands at 200 k-points) on 16 vCPUs (AMD EPYC), summing to 11 min.", "BoltzTraP2, band interpolation and Boltzmann transport (24 atoms, 8 bands, 598 irreducible k-points): 12 s on 4 vCPUs (AMD EPYC).", "Together these used 2.9 vCPU-hours."]}}